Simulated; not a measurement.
{"formula": "KVO2(SeO4)·3H2O", "space_group": "P2_1", "property": "band gap", "method": {"name": "HSE06, without phonons or spin–orbit coupling, but for the values that name the coupling", "program": "dft"}, "notes": ["Coordinates of k are in the reciprocal axes of the conventional cell."], "structure": {"cell": {"a": 6.36, "b": 9.784, "c": 6.654, "beta": 107.19}, "sites": [["K", "2a", 0.185, 0.0035, 0.1781], ["V", "2a", 0.1196, 0.3487, 0.3868], ["H", "2a", 0.0355, 0.1164, 0.6537], ["H", "2a", 0.1809, 0.6194, 0.2698], ["H", "2a", 0.2673, 0.5573, 0.6938], ["H", "2a", 0.3098, 0.4246, 0.8178], ["H", "2a", 0.3914, 0.6843, 0.0844], ["H", "2a", 0.4785, 0.206, 0.6853], ["Se", "2a", 0.42, 0.8535, 0.7329], ["O", "2a", 0.0451, 0.2967, 0.1462], ["O", "2a", 0.0574, 0.5613, 0.2831], ["O", "2a", 0.1687, 0.8765, 0.5642], ["O", "2a", 0.1893, 0.208, 0.5261], ["O", "2a", 0.2038, 0.4664, 0.6964], ["O", "2a", 0.374, 0.7159, 0.2167], ["O", "2a", 0.4255, 0.4084, 0.415], ["O", "2a", 0.4595, 0.692, 0.7906], ["O", "2a", 0.4589, 0.9501, 0.938]], "relaxed_in": "r²SCAN", "starting_structure": "a calculated one from the Materials Project"}, "values": {"band_gap_eV": 4.6, "gap_type": "direct", "valence_top_at": "zone-boundary point k = (0.5, 0, 0)", "conduction_bottom_at": "zone-boundary point k = (0.5, 0, 0)", "least_direct_gap_eV": 4.6, "band_gap_with_spin_orbit_eV": 4.59}, "ground_state": {"method": "r²SCAN", "program": "dft", "energy_above_hull_meV_per_atom": 2, "band_gap_eV": 3.25, "magnetic_order": "none"}, "notes_on_the_results": {"notes": ["The valence bands are as high at the zone-boundary point k = (0, 0, 0.5), to within 0.01 eV.", "The gap with spin–orbit coupling is HSE06's, less the 0.01 eV that the coupling takes from the gap in r²SCAN on this structure."], "on_the_method": {"known_error": "In our tests on 35 oxides of early transition metals to which it gave over 4 eV, HSE06's gap was always wider than the measured one, mostly an edge of absorption, by 1.0 eV on average."}}, "run_times": {"this_property": ["HSE06 single point with band energies (36 atoms, 12 k-points, bands at 7 k-points): 38 s on 16 vCPUs (AMD EPYC).", "r²SCAN+SOC single point with band energies (36 atoms, 24 k-points, with a search for the band edges over many further k-points): 1.9 min on 16 vCPUs (AMD EPYC).", "Together these used 41 vCPU-minutes.", "Of these, the runs added for a study of the band edges with spin–orbit coupling (methods run: r²SCAN+SOC) used 30 vCPU-minutes.", "A calculation may also rest on runs that weren't added for it."]}}